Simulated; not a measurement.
{"formula": "Na2NiVF7", "space_group": "Imma", "property": "effective masses", "method": {"name": "r²SCAN+U without spin–orbit coupling or phonons, as the bare bands' conductivity masses, averaged over each edge's carriers at 300 K", "program": "The DFT code and BoltzTraP2 26.3.1"}, "notes": ["A carrier's mass is the harmonic mean over directions.", "The distance to the next band is the least at one k-point, among the states within 0.1 eV of the edge.", "A density-of-states mass is that of one band with both spins which would hold as many carriers.", "The moments are held in their order, which a real crystal may have lost at 300 K. Another order, even of nearly the same energy, can halve or double a heavy mass.", "Values are capped at 50 mₑ. A heavier mass is only rough, and the interpolation's noise can make it far too light.", "These masses can depend strongly on the U, and with the same U two codes differed by a quarter in one of our tests. Real carriers in such a crystal may hop as small polarons, which are left out.", "Coordinates of k are in the reciprocal axes of the conventional cell.", "The remaining notes are on the crystal's structure and ground state.", "In our tests on five chlorides and bromides, the gap in r²SCAN with a U was up to 1.5 eV too narrow. We have tested no fluoride, whose gap may be several eV too narrow.", "r²SCAN+U can choose the wrong magnetic order, or give one to a crystal that really has none."], "caution": "Some of these results are doubtful; see the notes after them.", "structure": {"cell": {"a": 7.221, "b": 10.253, "c": 7.434}, "sites": [["Na", "4a", 0, 0, 0], ["Na", "4c", 0.25, 0.25, 0.25], ["Ni", "4d", 0.25, 0.25, 0.75], ["V", "4b", 0, 0, 0.5], ["F", "4e", 0, 0.25, 0.8518], ["F", "8h", 0, 0.0913, 0.2691], ["F", "16j", 0.2014, 0.1167, 0.5608]], "relaxed_in": "r²SCAN+U (U = 2.4 eV on Ni and 1 eV on V)", "starting_structure": "a calculated one from the Materials Project"}, "values": {"electron_mass_mₑ": "over 50", "electron_masses_by_direction_mₑ": {"along b": 25, "along c": "over 50", "along a": "over 50"}, "electron_density_of_states_mass_mₑ": 22, "effective_density_of_conduction_states_at_300_K_per_cm3": 2.7e+21, "conduction_bottom_at": "zone-boundary point k = (0, 1, 0)", "distance_to_the_next_conduction_band_of_its_spin_eV": 0.0, "distance_to_the_conduction_bottom_of_the_other_spin_eV": 1.26, "hole_mass_mₑ": "over 50", "hole_masses_by_direction_mₑ": {"along c": 42, "along a": 42, "along b": "over 50"}, "hole_density_of_states_mass_mₑ": 16, "effective_density_of_valence_states_at_300_K_per_cm3": 1.5e+21, "valence_top_at": "zone-boundary point k = (0, 1, 0)", "distance_to_the_next_valence_band_of_its_spin_eV": 0.0, "distance_to_the_valence_top_of_the_other_spin_eV": 1.23}, "ground_state": {"method": "r²SCAN+U", "program": "dft", "energy_above_hull_meV_per_atom": 7, "magnetic_order": "ferrimagnetic"}, "notes_on_the_results": {"notes": ["Electrons, whose edge lies at the zone-boundary point k = (0, 1, 0): 25.0 mₑ along b, 810 along c and 900 along a, with a harmonic mean of 71. Their density-of-states mass, that of one band with both spins which would hold as many carriers as all their valleys do, is 22.4 mₑ. At the edge's own wavevector, the next band of its spin lies 0.04 eV higher. Among the states within 0.1 eV of the edge, that vertical distance falls to zero. The other spin's edge lies about 1.26 eV higher.", "Holes, whose edge lies at the zone-boundary point k = (0, 1, 0): 42.1 mₑ along c, 42.5 along a and 530 along b, with a harmonic mean of 61. Their density-of-states mass, that of one band with both spins which would hold as many carriers as all their valleys do, is 15.5 mₑ. At the edge's own wavevector, the next band of its spin lies 0.08 eV lower. Among the states within 0.1 eV of the edge, that vertical distance falls to zero. The other spin's edge lies about 1.23 eV lower.", "The gap of these bands, 1.80 eV, is well under HSE06's, 3.64, but HSE06 can overstate the gaps of such compounds, so either may be the nearer.", "The interpolation failed our checks on a uniform k-mesh of 192 points, so these masses are from one of 512, with any finer points near the band edges."], "on_the_method": {"known_error": "We have no test on magnets or on bands as narrow as its electrons' and holes', whose masses depend strongly on the functional and the U, and whose real carriers often hop as small polarons."}}, "run_times": {"this_property": ["r²SCAN+U single point with band energies, 9 runs (22 atoms, 192 k-points, spin-polarised): from 17 s (bands at 1 k-point) to 78 s (bands at 320 k-points) on 16 vCPUs (AMD EPYC), summing to 6.9 min.", "BoltzTraP2, band interpolation and Boltzmann transport, 2 runs (22 atoms, 6 bands): 4 s (52 irreducible k-points) and 5 s (254 irreducible k-points) on 4 vCPUs (Intel Xeon).", "Together these used 1.8 vCPU-hours."]}}